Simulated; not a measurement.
{"formula": "CsMnF4", "space_group": "P4/n", "property": "magnetic ground state among collinear orders", "method": {"name": "r²SCAN+U (U = 1.7 eV on Mn)", "program": "dft", "known_error": "On oxides and halides with a U in our tests, it told rightly whether a magnet has a net moment or is an antiferromagnet in 158 of 184, missed measured ordered moments by 0.3 μB on average, and gave an order to 10 of 11 that really have none. Its competing phases and elements may have used one too. Put on one zero, their energies agreed within 0.13 meV per atom in nine of ten, but about one magnetic run in fifty ended in another state."}, "notes": ["The moments are spins alone, and a site's is that within a sphere whose radius is about 0.4 of its atom's shortest bond.", "A label such as F1 counts that element's sites, in the structure's order.", "In our tests on five chlorides and bromides, the gap in r²SCAN with a U was up to 1.5 eV too narrow. We have tested no fluoride, whose gap may be several eV too narrow."], "caution": "Some of these results are doubtful; see the notes after them.", "structure": {"origin_choice": 2, "cell": {"a": 7.973, "c": 6.333}, "sites": [["Cs", "2a", 0.25, 0.75, 0], ["Cs", "2c", 0.25, 0.25, 0.0574], ["Mn", "4e", 0, 0, 0.5], ["F", "8g", 0.0033, 0.7324, 0.5517], ["F", "8g", 0.0253, 0.4653, 0.784]], "relaxed_in": "r²SCAN+U (U = 1.7 eV on Mn)", "starting_structure": "a calculated one from the Materials Project"}, "values": {"magnetic_order": "ferromagnetic", "kind_of_order_is_decided_in_this_method": false, "net_moment_μB_per_formula_unit": 4.0, "magnetisation_T": 0.46, "site_moments_μB": {"Mn": 3.29, "F1": 0.04}, "list_of_orders": [{"order": "parallel spins", "energy_meV_per_magnetic_atom": 0}, {"order": "spins opposed in none of the Mn–Mn pairs at 3.99 Å and all at 6.33 Å", "energy_meV_per_magnetic_atom": 0.1}, {"order": "spins opposed in 1/4 of the Mn–Mn pairs at 3.99 Å and none at 6.33 Å", "energy_meV_per_magnetic_atom": 9.6}, {"order": "spins opposed in 1/4 of the Mn–Mn pairs at 3.99 Å and all at 6.33 Å", "energy_meV_per_magnetic_atom": 9.7}, {"order": "spins opposed in all of the Mn–Mn pairs at 3.99 Å and none at 6.33 Å", "energy_meV_per_magnetic_atom": 37}]}, "measured": ["The measured magnetic order is ferromagnetic, down to 1.5 K, by neutron diffraction, on a powder (quoted by Moron et al., Physical Review B, 1995).", "A real order can be non-collinear, or repeat over a longer distance than any of the few arrangements that are calculated.", "Measured: ordered moment 4 μB (for Mn, 2.2 K, neutron powder diffraction)."], "ground_state": {"method": "r²SCAN+U", "program": "dft", "energy_above_hull_meV_per_atom": 0}, "notes_on_the_results": {"notes": ["By their coarse meshes of k-points, the list's energies can be several meV off.", "The magnetic order is undecided, since the lowest states are too close to rank with confidence. One of them has opposed spins and no net moment, and the values are for another. The pairs that F bridges at over 140° are Mn–F–Mn at 3.99 Å (161°).", "This is the lowest state found from 15 collinear starts. The list's distances and energies, per Mn, are from rougher runs with fewer k-points, on the structure relaxed from parallel spins. With the full k-points, and relaxed only where that promised a gain, the best other state lies 0.1 meV per Mn higher. The gap depends on the order: in r²SCAN+U and on the same k-points, another state, with opposed spins and no net moment, has a gap that is 0.09 eV wider. The list leaves out further states, from +18.3 up.", "The electrons with a U may settle in several states, and this is the lowest that a search found in this cell."]}}